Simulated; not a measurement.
{"formula": "LiAgSr2Br6", "space_group": "R3", "property": "relaxed structure and formation energy", "method": {"name": "r²SCAN+rVV10", "program": "dft"}, "notes": ["A learned potential took the relaxation's first steps, and DFT finished it. No distortion of lower symmetry was looked for, except any that an order of spins or orbitals brings, so the crystal may be unstable against one.", "The hull is built from a list of measured and predicted phases of these elements, in the same method. Most of those were relaxed by a learned potential and then loosely by DFT, which in a few left the potential's cell as it was.", "In our tests the cohesive energies of 22 transition metals missed by 0.4 eV per atom on average, and a compound carries its elements' errors in proportion.", "A label such as Sr1 counts that element's sites, in the structure's order.", "The formation energy is relative to bcc Li, fcc Ag, fcc Sr (ferromagnetic in r²SCAN+rVV10, unlike the real metal; the moments lower that metal by about 8 meV per Sr atom) and solid Br₂.", "Our list of phases has no other structure of this formula, so none was compared.", "r²SCAN+rVV10 puts Cu's and Ag's filled d levels too high, so such a compound's gap is typically 1 to 2 eV too narrow, and can close."], "values": {"formation_energy_eV_per_atom": -1.84, "energy_above_hull_meV_per_atom": 53, "cohesive_energy_eV_per_atom": 3.6, "band_gap_eV": 3.7, "gap_is_direct": true, "least_direct_gap_eV": 3.7, "density_g_per_cm3": 4.2, "volume_Å3_per_atom": 30.41, "magnetic_order": "none", "dimensions_of_bonding": 3, "is_polar": true, "nearest_neighbours_Å": {"Li–Br": 2.69, "Ag–Br": 2.82, "Sr–Br": 3.01}, "neighbours": {"Li": "6 Br (3 at 2.69 and 3 at 2.84 Å) [LiBr₆ octahedron, angles 85 to 95°]", "Ag": "6 Br (3 at 2.82 and 3 at 2.94 Å) [AgBr₆ octahedron, angles 86 to 94°]", "Sr1": "6 Br (3 at 3.02 and 3 at 3.07 Å) [SrBr₆ octahedron, angles 77 to 105°]", "Sr2": "6 Br (3 at 3.01 and 3 at 3.07 Å) [SrBr₆ octahedron, angles 80 to 105°]", "Br1": "1 Li at 2.69 Å, 1 Ag at 2.94 Å and 2 Sr at 3.02 and 3.07 Å", "Br2": "1 Ag at 2.82 Å, 1 Li at 2.84 Å and 2 Sr at 3.01 and 3.07 Å"}, "shortest_distances_of_other_pairs_Å": {"Ag–Sr": 3.84, "Li–Sr": 3.91}, "lowest_mixture_of_other_formulas": [{"formula": "LiSrBr3", "space_group": "Pnma", "share_of_atoms": 0.5, "formation_energy_eV_per_atom": -2.155, "structure_is_from": "our own calculations"}, {"formula": "Sr2AgBr5", "space_group": "C2/c", "share_of_atoms": 0.4, "formation_energy_eV_per_atom": -1.929, "structure_is_by_analogy": true}, {"formula": "AgBr", "space_group": "Fm-3m", "share_of_atoms": 0.1, "formation_energy_eV_per_atom": -0.436, "structure_is_from": "the Materials Project"}], "energy_above_that_mixture_meV_per_atom": 53}, "structure": {"cell": {"a": 7.331, "c": 19.597}, "sites": [["Li", "3a", 0, 0, 0], ["Ag", "3a", 0, 0, 0.5012], ["Sr", "3a", 0, 0, 0.1995], ["Sr", "3a", 0, 0, 0.6971], ["Br", "9b", -0.0031, 0.377, 0.2607], ["Br", "9b", 0.0142, 0.6298, 0.7576]], "relaxed_in": "r²SCAN+rVV10", "before_relaxation": {"source": "a calculated one from the Alexandria database", "space_group": "R3", "cell": {"a": 7.439, "c": 20.084}, "sites": [["Li", "3a", 0, 0, 0], ["Ag", "3a", 0, 0, 0.5002], ["Sr", "3a", 0, 0, 0.1994], ["Sr", "3a", 0, 0, 0.6968], ["Br", "9b", 0.0001, 0.3745, 0.2629], ["Br", "9b", 0.0174, 0.6357, 0.7598]]}}, "notes_on_the_results": {"notes": ["Through its 6 Br, Li shares a face with 1 Sr, edges with 3 Sr, and corners with 6 Ag and 3 Sr. Through its 6 Br, Ag shares a face with 1 Sr, edges with 3 Sr, and corners with 6 Li and 3 Sr. Through its 6 Br, Sr1 shares a face with 1 Li, edges with 3 Ag, and corners with 3 Li and 6 Sr (Sr–Br–Sr 122 to 124°). Through its 6 Br, Sr2 shares a face with 1 Ag, edges with 3 Li, and corners with 3 Ag and 6 Sr (Sr–Br–Sr 122 to 124°).", "No moments survive from a start with parallel spins.", "The band gap is direct, at Γ."], "on_the_method": {"known_error": "On compounds with a large volume per atom in our tests, it missed measured formation enthalpies by 0.06 eV per atom and volumes by 1.7% on average. Its competing phases and elements may have used any of our builds. Put on one zero, their energies agreed within 0.13 meV per atom in nine of ten, but about one magnetic run in fifty ended in another state."}}, "run_times": {"relaxation_and_ground_state": ["The learned potential PET-MAD, first guess at the structure, which DFT may not use (10 atoms): 7 s on 4 vCPUs (Intel Xeon).", "r²SCAN+rVV10 single point, 2 runs (10 atoms): 11 s (3×3×3 k-mesh, spin-polarised) and 16 s (5×5×5 k-mesh) on 4 vCPUs (Intel Xeon).", "r²SCAN+rVV10 relaxation (10 atoms, 3×3×3 k-mesh, 5 steps): 13 s on 4 vCPUs (Intel Xeon).", "r²SCAN+rVV10 single point with band energies (10 atoms, 50 k-points, bands at 40 k-points): 8 s on 16 vCPUs (Intel Xeon).", "r²SCAN+rVV10 single point with band energies, 2 runs (10 atoms, 50 k-points): 11 s (bands at 3 k-points) and 11 s (bands at 7 k-points) on 4 vCPUs (Intel Xeon).", "Together these used 6.7 vCPU-minutes."]}}